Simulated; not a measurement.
{"title": "Ga(C₂H₅)₂* → GaC₂H₅* + H* + C₂H₄(g), at the two atoms of one dimer (Ge–Ga(C₂H₅)₂ and Ge–H) on Ge(001)-2×1", "sort": "β-hydride elimination", "process": "epitaxy on Ge from the vapour, or its doping, pretreatment or contamination", "equation": "Ga(C₂H₅)₂* → GaC₂H₅* + H* + C₂H₄(g)", "surface": "Ge(001)-2×1: rows of dimers, eight to a cell. It is clean but for the reacting site. The site is the two atoms of one dimer (Ge and Ge), of which the first bears Ga(C₂H₅)₂ and the second H. In the equation, * marks a group on the surface.", "series": [{"series": "β-hydride elimination, as the reaction changes (crystal: Ge; face: (001)-2×1; cover of the other sites: none; site: the two atoms of one dimer; other atom's group: H)", "what_changes": "the reaction", "here": "Ga(C₂H₅)₂* → GaC₂H₅* + H* + C₂H₄(g), at the two atoms of one dimer (Ge–Ga(C₂H₅)₂ and Ge–H)"}, {"series": "β-hydride elimination, as the crystal changes (reaction: Ga(C₂H₅)₂* → GaC₂H₅* + H* + C₂H₄(g); face: (001)-2×1; cover of the other sites: none; site: the two atoms of one dimer; other atom's group: H)", "what_changes": "the crystal", "here": "Ge, at the two atoms of one dimer (Ge–Ga(C₂H₅)₂ and Ge–H)"}], "method": {"slab": "The slab has 7 atomic layers, and was built at the bulk's r²SCAN+rVV10 lattice constants. Its lowest two layers are held, as is the underside's ending of H. The top's reconstruction and cover were chosen, and weren't tested against others. For this record DFT relaxed all but the 64 held atoms of the slab's 160 (GaGe₁₁₂C₄H₄₃), in a periodic cell of 16.00 by 16.00 Å at 90° (2.56 nm²) that is 27.5 Å high.", "dft": "Plane-wave PAW DFT in our DFT code, with a cutoff of 510 eV (around which the plane waves fade out), the single k-point (0.25, 0.25), Gaussian smearing of 0.02 eV and a dipole correction. Each gas is one molecule in a box, at the same cutoff. Structures were converged on r²SCAN+rVV10's own forces, to 0.03 eV/Å unless a doubt says otherwise, by our optimiser, in which a learned potential only chooses the next point. Each energy is then a single point with a search for lower electronic states, magnetic ones included. The values in HSE06-D3(BJ), rev-vdW-DF2 and RPBE are such single points on r²SCAN+rVV10's structures, and not those methods' own minima or saddles. RPBE has no dispersion term, so can put a state that dispersion binds, as it does a large adsorbed molecule, far too high.", "search": "Paths were searched with the potential PET-MAD (PET-MAD-S 1.6, learned from r²SCAN without spin), with D3(BJ) added. From 6 choices of reacting atoms it relaxed 112 poses with the bonds half made, tried to climb from 16 of them to saddles, and drove the bonds from 10 other starts, and found 9 paths, repeats included. The choices were of these sorts: the group's β H atom goes to a surface Ge atom that is two bonds from its site; the group's β H atom goes to a surface Ge atom that is three or more bonds from its site. 4 of the lowest paths were then tried in DFT. The record gives one that runs downhill from the gas if there is one, and otherwise the lowest, preferring those without side reactions. Each saddle has a negative curvature in DFT, and was followed down on both sides. A lower path, or another reaction altogether, may exist.", "zero_point_terms": "They are harmonic, from the vibrations of 16 atoms at and around the reacting bonds, with all the others held. Each is for r²SCAN+rVV10's own states, and needn't suit a method whose value is between others.", "warnings": "The optimiser's points go through the program's interface for dynamics, which can warn of a trajectory's energy whenever the search jumps to an unrelated structure. A real change of electronic state at a given structure shows against its single point, and is then listed as a doubt."}, "known_errors": ["Too few measurements were found to check this sort of step. Against 2 barriers to ethylene's leaving from ethyl groups on Si(001), with and without Ge, with zero-point terms added and the lowest of our mechanisms for each, r²SCAN+rVV10 was off by 0.06 eV on average (3% of their mean size), and too high in 1. On the same structures the error was 0.17 eV (9%) in HSE06-D3(BJ), 0.16 eV (8%) in rev-vdW-DF2, 0.59 eV (31%) in RPBE. Both references rest on desorption peaks with an assumed prefactor, and are uncertain by about 15%.", "In 94 random steps of this kind, a second search with two to four times the tries found a path more than 0.1 eV lower, or one with no barrier, in 6, where barriers averaged 1.0 eV. Six slower ones hadn't ended, and neither search can find a mechanism that wasn't among its routes.", "On our structures, mostly of non-metals, VASP's single points repeated 133 of r²SCAN+rVV10's barriers to 0.008 eV on average (1% of their mean size), and 159 reaction energies to 0.012 eV (1%). A finer k-mesh moved such values by under 0.01 eV on average (under 1%), and by 0.17 eV at most.", "Energies are electronic ones, extrapolated to no smearing, with no zero-point, thermal or entropy terms and no spin–orbit coupling. They hold for this slab and coverage, and the slab's size wasn't varied for this case."], "doubts": ["Some of these results are doubtful; see the notes after them."], "reacting_bonds": {"site_and_mechanism": "the group's β H atom goes to a surface Ge atom that is three or more bonds from its site", "bonds_to_form": ["H157–Ge8"], "bonds_to_break": ["C155–H157"], "bonds_free_to_break_or_stay": ["Ga146–C155", "Ga146–C154"]}, "outcome": "One saddle was found on the path.", "values": [{"quantity": "barrier", "definition": "The energy of the saddle less that of the surface before the step.", "eV": {"r²SCAN+rVV10": 0.8, "HSE06-D3(BJ)": 1.06, "rev-vdW-DF2": 0.9, "RPBE": 1.0}, "agreement": "The slab's 3 methods with dispersion span 0.26 eV, or 32% of r²SCAN+rVV10's value.", "zero_point_term_to_add_eV": {"r²SCAN+rVV10": -0.15}}, {"quantity": "reverse barrier", "definition": "The energy of the saddle less that of the path's end.", "eV": {"r²SCAN+rVV10": 0.63, "HSE06-D3(BJ)": 0.72, "rev-vdW-DF2": 0.56, "RPBE": 0.57}, "agreement": "The slab's 3 methods with dispersion span 0.16 eV, or 25% of r²SCAN+rVV10's value.", "zero_point_term_to_add_eV": {"r²SCAN+rVV10": -0.04}}, {"quantity": "reaction energy", "definition": "The energy of the products apart less that of the surface before the step. It's negative where the step releases energy. The surface after was relaxed from this path's end, and may not be in its lowest form.", "eV": {"r²SCAN+rVV10": 0.6, "HSE06-D3(BJ)": 0.79, "rev-vdW-DF2": 0.67, "RPBE": 0.43}, "agreement": "The slab's 3 methods with dispersion agree on the sign, and span 0.19 eV, or 32% of r²SCAN+rVV10's value. RPBE, without dispersion, has the same sign as r²SCAN+rVV10.", "zero_point_term_to_add_eV": {"r²SCAN+rVV10": -0.16}}, {"quantity": "reaction energy before anything leaves", "definition": "The energy of the path's end less that of the surface before the step.", "eV": {"r²SCAN+rVV10": 0.17, "HSE06-D3(BJ)": 0.34, "rev-vdW-DF2": 0.34, "RPBE": 0.43}, "agreement": "The slab's 3 methods with dispersion agree on the sign, and span 0.17 eV, or 100% of r²SCAN+rVV10's value. RPBE, without dispersion, has the same sign as r²SCAN+rVV10.", "zero_point_term_to_add_eV": {"r²SCAN+rVV10": -0.1}}, {"quantity": "desorption energy of what leaves", "definition": "The energy of the products apart less that of the path's end. It includes the surface's relaxation afterwards, and no barrier to it was searched for.", "eV": {"r²SCAN+rVV10": 0.44, "HSE06-D3(BJ)": 0.44, "rev-vdW-DF2": 0.33, "RPBE": 0.0}, "agreement": "The slab's 3 methods with dispersion agree on the sign, and span 0.11 eV, or 25% of r²SCAN+rVV10's value.", "zero_point_term_to_add_eV": {"r²SCAN+rVV10": -0.06}}], "rate_constants": {"about": "log₁₀ of rates in s⁻¹ over one saddle at one site, by harmonic transition-state theory. Each takes its method's energies, and r²SCAN+rVV10's quantum vibrations of the atoms that the zero-point terms cover, with those under 50 cm⁻¹ raised to that. The spread is that of the methods with dispersion. It isn't the whole error, since tunnelling, other paths, anharmonic motion and the other atoms' entropy are left out. None is given where a barrier is too low for the theory, or from a molecule that the method binds by under 3kT. They haven't been checked against measurements, and aren't rates of growth or etching.", "tables": [{"of": "From the surface before the step over the saddle.", "rates": [{"celsius": 300, "log10_per_second": {"r²SCAN+rVV10": 6.4, "HSE06-D3(BJ)": 4.1, "rev-vdW-DF2": 5.5, "RPBE": 4.6}, "spread_in_decades": 2.3}, {"celsius": 400, "log10_per_second": {"r²SCAN+rVV10": 7.3, "HSE06-D3(BJ)": 5.3, "rev-vdW-DF2": 6.6, "RPBE": 5.8}, "spread_in_decades": 2.0}, {"celsius": 500, "log10_per_second": {"r²SCAN+rVV10": 8.0, "HSE06-D3(BJ)": 6.3, "rev-vdW-DF2": 7.3, "RPBE": 6.7}, "spread_in_decades": 1.7}]}, {"of": "Backwards from the path's end over the saddle. The molecule can desorb instead, so this doesn't rank gases by how readily they react.", "rates": [{"celsius": 300, "log10_per_second": {"r²SCAN+rVV10": 6.8, "HSE06-D3(BJ)": 6.0, "rev-vdW-DF2": 7.4, "RPBE": null}, "spread_in_decades": 1.4}, {"celsius": 400, "log10_per_second": {"r²SCAN+rVV10": 7.6, "HSE06-D3(BJ)": 6.9, "rev-vdW-DF2": 8.1, "RPBE": null}, "spread_in_decades": 1.2}, {"celsius": 500, "log10_per_second": {"r²SCAN+rVV10": 8.2, "HSE06-D3(BJ)": 7.6, "rev-vdW-DF2": 8.6, "RPBE": null}, "spread_in_decades": 1.0}]}]}, "states": {"about": "All of these are r²SCAN+rVV10's, unless a key names another method. An atom's number is its place in the cell, and a bonded neighbour is any atom within about 1.3 times the sum of the covalent radii, which at a saddle can be a mere contact. Energies count from the surface before the step, with any arriving gas far away. An imaginary wavenumber is from DFT's curvature along a direction that the optimiser's model gave, so its size is a lower limit. Stiff vibrations are the harmonic ones above 1300 cm⁻¹, of the atoms around the reacting bonds alone. Bader's charges are left out where their basins were doubtful, and on a slab with covalent bonds between like atoms, where their signs can mislead. Löwdin's are on another scale, and are too positive by the electrons that their orbitals miss, as their mean shows. A slab's gap and edges are those of the whole thin slab at its k-points, surface states and underside included, so they aren't the material's own. Those points omit Γ, so they can overstate even the slab's gap, and serve only to compare states. Where a molecule has no bound empty level, its LUMO is a state of its box. The dipole is the whole cell's, and is positive where its positive end is on top.", "in_order": [{"state": "the surface before the step", "is": "a minimum", "energy_eV": 0.0, "lengths_Å": {"H157–Ge8": 8.7, "C155–H157": 1.1, "Ga146–C155": 2.87, "Ga146–C154": 1.97}, "bonded_neighbours_Å": {"Ge8": "Ge7 2.51, Ge20 2.53, Ge24 2.53", "Ga146": "C147 1.97, C154 1.97, Ge11 2.43", "C154": "H159 1.09, H160 1.09, C155 1.53, Ga146 1.97", "C155": "H158 1.09, H156 1.09, H157 1.10, C154 1.53", "H157": "C155 1.10"}, "loewdin_charges_e": {"Ge8": -0.1, "Ga146": 0.67, "C154": -0.54, "C155": -0.43, "H157": 0.16, "mean of all atoms": 0.03}, "gap_eV": {"r²SCAN+rVV10": 0.74, "HSE06-D3(BJ)": 1.09}, "band_edges_from_the_vacuum_eV": {"r²SCAN+rVV10": {"highest_filled": -4.91, "lowest_empty": -4.17}, "HSE06-D3(BJ)": {"highest_filled": -5.01, "lowest_empty": -3.93}}, "dipole_e_Å": 0.24}, {"state": "the path's start", "is": "a minimum", "energy_eV": 0.0, "lengths_Å": {"H157–Ge8": 3.32, "C155–H157": 1.09, "Ga146–C155": 2.99, "Ga146–C154": 1.98}, "other_bonds_since_the_reactants": "Ge7–Ga146 formed"}, {"state": "the saddle", "is": "a saddle", "energy_eV": 0.8, "lengths_Å": {"H157–Ge8": 1.63, "C155–H157": 1.62, "Ga146–C155": 3.3, "Ga146–C154": 2.3}, "angles_deg": {"C155–H157–Ge8": 158}, "imaginary_wavenumber_per_cm": 560, "bonded_neighbours_Å": {"Ge8": "H157 1.63, Ge24 2.44, Ge20 2.46, Ge7 2.47", "Ga146": "C147 1.98, C154 2.30, Ge7 2.51, Ge11 2.60", "C154": "H160 1.09, H159 1.09, C155 1.38, Ga146 2.30", "C155": "H158 1.08, H156 1.08, C154 1.38", "H157": "Ge8 1.63"}, "loewdin_charges_e": {"Ge8": 0.12, "Ga146": 0.43, "C154": -0.42, "C155": -0.23, "H157": 0.0, "mean of all atoms": 0.03}, "gap_eV": {"r²SCAN+rVV10": 0.73, "HSE06-D3(BJ)": 1.09}, "dipole_e_Å": 0.45, "other_bonds_since_the_reactants": "Ge7–Ga146 formed"}, {"state": "the path's end", "is": "a minimum", "energy_eV": 0.17, "lengths_Å": {"H157–Ge8": 1.54, "C155–H157": 3.31, "Ga146–C155": 2.54, "Ga146–C154": 2.63}, "bonded_neighbours_Å": {"Ge8": "H157 1.54, Ge24 2.45, Ge20 2.46, Ge7 2.51", "Ga146": "C147 1.98, Ge11 2.51, Ge7 2.53", "C154": "H160 1.08, H159 1.08, C155 1.34", "C155": "H156 1.08, H158 1.08, C154 1.34", "H157": "Ge8 1.54"}, "loewdin_charges_e": {"Ge8": 0.09, "Ga146": 0.38, "C154": -0.25, "C155": -0.26, "H157": -0.04, "mean of all atoms": 0.03}, "gap_eV": {"r²SCAN+rVV10": 0.75, "HSE06-D3(BJ)": 1.1}, "dipole_e_Å": 0.58, "other_bonds_since_the_reactants": "Ge7–Ga146 formed"}, {"state": "the surface after the step", "is": "a minimum", "lengths_Å": {"H157–Ge8": 1.54}, "stiff_vibrations_per_cm": [1427, 2047, 3003, 3059], "bonded_neighbours_Å": {"Ge8": "H157 1.54, Ge24 2.44, Ge20 2.46, Ge7 2.50", "Ga146": "C147 1.98, Ge11 2.49, Ge7 2.49, Ge23 2.93", "H157": "Ge8 1.54"}, "loewdin_charges_e": {"Ge8": 0.12, "Ga146": 0.37, "H157": -0.02, "mean of all atoms": 0.03}, "gap_eV": {"r²SCAN+rVV10": 0.76, "HSE06-D3(BJ)": 1.12}, "band_edges_from_the_vacuum_eV": {"r²SCAN+rVV10": {"highest_filled": -4.98, "lowest_empty": -4.22}, "HSE06-D3(BJ)": {"highest_filled": -5.08, "lowest_empty": -3.96}}, "dipole_e_Å": 0.15, "other_bonds_since_the_reactants": "Ge7–Ga146 and Ge23–Ga146 formed"}, {"state": "the leaving gas", "is": "a molecule of C₂H₄", "stiff_vibrations_per_cm": [1384, 1472, 1685, 3123, 3140, 3196, 3225], "bonded_neighbours_Å": {"C154": "H159 1.08, H160 1.08, C155 1.32", "C155": "H158 1.08, H156 1.08, C154 1.32"}, "loewdin_charges_e": {"C154": -0.29, "C155": -0.29, "mean of all atoms": 0.04}, "homo_lumo_gap_eV": {"r²SCAN+rVV10": 6.24, "HSE06-D3(BJ)": 7.1}}]}, "structures": {"about": "Positions in Å of the reacting groups and the atoms that hold them, with the vacuum along +z. The slab is periodic in its plane, so two bonded atoms may be printed a cell apart. The minima and saddles are r²SCAN+rVV10's.", "the path's start": "Ge7 8.52 4.12 15.54; Ge8 10.92 4.04 14.92; Ge11 8.72 7.84 15.52; Ge20 11.93 1.98 14.11; Ge24 11.92 6.07 14.02; Ga146 8.01 6.15 17.33; C147 6.03 6.16 17.35; C154 9.32 5.98 18.81; C155 10.62 5.26 18.49; H156 11.30 5.25 19.35; H157 10.44 4.22 18.20; H158 11.16 5.75 17.67; H159 9.52 7.01 19.14; H160 8.79 5.48 19.62", "the saddle": "Ge7 8.61 4.13 15.32; Ge8 11.07 4.07 15.20; Ge11 8.76 7.78 15.50; Ge20 11.91 2.02 14.13; Ge24 11.90 6.04 14.00; Ga146 8.25 5.83 17.13; C147 6.69 6.07 18.33; C154 10.07 5.69 18.54; C155 11.28 5.09 18.23; H156 11.52 4.12 18.65; H157 11.36 4.34 16.79; H158 12.12 5.70 17.93; H159 10.04 6.78 18.54; H160 9.42 5.18 19.24", "the path's end": "Ge7 8.69 4.16 15.39; Ge8 11.19 4.06 15.31; Ge11 8.76 7.81 15.41; Ge20 11.89 2.04 14.10; Ge24 11.91 6.01 14.02; Ga146 7.88 6.01 16.93; C147 6.03 6.14 17.62; C154 8.85 6.55 19.31; C155 9.69 5.71 18.68; H156 9.65 4.63 18.84; H157 11.80 4.07 16.73; H158 10.49 6.07 18.04; H159 8.92 7.62 19.16; H160 8.09 6.19 19.99"}, "notes_on_the_results": {"doubts": ["As relaxed, the path's start differs from the surface as it was built and described: it has gained 1 Ge–Ga bond."]}, "run_times": ["relaxations with the learned potential PET-MAD and D3(BJ) (160 atoms): 196 s on 8 vCPUs (Intel Xeon).", "r²SCAN+rVV10 relaxation in our DFT code, with the learned potential PET-MAD choosing the steps, 4 runs (154 to 160 atoms): 155 to 574 s each on 16 vCPUs (AMD EPYC, Intel Xeon).", "r²SCAN+rVV10 single point in our DFT code, with a search for lower electronic states, 7 runs (154 to 160 atoms): 358 to 1,180 s each on 16 vCPUs (AMD EPYC, AMD EPYC 9755, Intel Xeon, Intel Xeon 6975P-C, Intel Xeon Platinum 8375C).", "search for the step's paths with the learned potential PET-MAD and D3(BJ) (160 atoms): 3,107 s on 16 vCPUs (AMD EPYC).", "r²SCAN+rVV10 search for saddles and their ends in our DFT code, with the learned potential PET-MAD choosing the steps (160 atoms): 3,948 s on 16 vCPUs (AMD EPYC).", "r²SCAN+rVV10 relaxation of a molecule in our DFT code, with the learned potential PET-MAD choosing the steps (6 atoms): 20 s on 8 vCPUs (AMD EPYC).", "r²SCAN+rVV10 single point of a molecule in our DFT code, with a search for lower electronic states (6 atoms): 26 s on 8 vCPUs (AMD EPYC).", "rev-vdW-DF2 single point of a molecule in our DFT code, with a search for lower electronic states (6 atoms): 17 s on 8 vCPUs (AMD EPYC).", "RPBE single point of a molecule in our DFT code, with a search for lower electronic states (6 atoms): 8 s on 8 vCPUs (AMD EPYC).", "HSE06-D3(BJ) single point of a molecule in our DFT code, with a search for lower electronic states (6 atoms): 15 s on 8 vCPUs (AMD EPYC).", "rev-vdW-DF2 single point in our DFT code, with a search for lower electronic states (160 atoms): 246 s on 16 vCPUs (AMD EPYC).", "RPBE single point in our DFT code, with a search for lower electronic states (160 atoms): 329 s on 16 vCPUs (Intel Xeon).", "HSE06-D3(BJ) single point in our DFT code, with a search for lower electronic states (160 atoms): 45 s on one H100.", "rev-vdW-DF2 single points on 3 structures in our DFT code, with a search for lower electronic states (160 atoms): 844 s on 16 vCPUs (AMD EPYC).", "RPBE single points on 3 structures in our DFT code, with a search for lower electronic states (160 atoms): 1,340 s on 16 vCPUs (Intel Xeon).", "HSE06-D3(BJ) single points on 3 structures in our DFT code, with a search for lower electronic states (160 atoms): 128 s on one H100.", "r²SCAN+rVV10 force constants by finite differences in our DFT code, 4 runs (154 to 160 atoms): 2,385 to 7,846 s each on 16 vCPUs (AMD EPYC, Intel Xeon).", "r²SCAN+rVV10 force constants by finite differences in our DFT code (6 atoms): 102 s on 8 vCPUs (AMD EPYC)."]}